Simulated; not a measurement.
{"formula": "EuMn2As2", "space_group": "P-3m1", "property": "electric field gradients and quadrupole couplings", "method": {"name": "r²SCAN", "program": "dft", "known_error": "In our tests on 74 crystals, none a known magnet or with a U, 83 quadrupole couplings lay typically 10% from the measured ones, but small ones can be far off, and in four salts with nearly degenerate d orbitals Fe's Mössbauer splittings were mostly 1.6 to 3 times too large."}, "notes": ["The gradients are for atoms at rest. Vzz is the tensor's principal value of largest size. A coupling is the size of eQVzz/h, for the isotope's tabulated quadrupole moment Q (Stone, IAEA, INDC(NDS)-0833, 2021).", "Spin–orbit coupling is left out, which can move the gradients at and beside Eu. In our tests it moved some heavy elements' by next to nothing, and Bi's in Bi₂Se₃ by over half.", "We haven't compared a gradient at Eu with measurement, so the known error doesn't cover it.", "The remaining notes are on the crystal's structure and ground state.", "r²SCAN can make the volume of a compound of divalent Eu 5% too small.", "r²SCAN can give a metal moments that are too large, or that the real one lacks, and can choose the wrong order.", "r²SCAN's large moments on Mn made several metals' volumes over 5% too large in our tests."], "caution": "Some of these results are doubtful; see the notes after them.", "structure": {"cell": {"a": 4.256, "c": 7.079}, "sites": [["Eu", "1a", 0, 0, 0], ["Mn", "2d", "1/3", "2/3", 0.3804], ["As", "2d", "1/3", "2/3", 0.7361]], "relaxed_in": "r²SCAN", "starting_structure": "a measured one from the Crystallography Open Database"}, "values": {"sites": {"Eu": {"Vzz_1e21_V_per_m2": -1.17, "asymmetry": 0.0, "isotope": "151Eu", "quadrupole_coupling_size_MHz": 25.5, "highest_NQR_line_MHz": 7.66}, "Mn": {"Vzz_1e21_V_per_m2": -1.45, "asymmetry": 0.0, "isotope": "55Mn", "quadrupole_coupling_size_MHz": 11.6, "highest_NQR_line_MHz": 3.48}, "As": {"Vzz_1e21_V_per_m2": -1.27, "asymmetry": 0.0, "Vzz_axis": "along c (towards a neighbouring Mn)", "isotope": "75As", "quadrupole_coupling_size_MHz": 9.54, "highest_NQR_line_MHz": 4.77}}}, "ground_state": {"method": "r²SCAN", "program": "dft", "energy_above_hull_meV_per_atom": 0, "magnetic_order": "ferrimagnetic", "kind_of_order_is_decided_in_this_method": false}, "notes_on_the_results": {"notes": ["By Löwdin's projections, As's p orbital along the axis of Vzz holds 1.42 electrons, and the two across it 1.43 each on average. These counts move charge from anions to cations, so they compare only between sites with like neighbours, and to about 0.03 electron. In our tests an imbalance of under 0.2 electron followed the gradient poorly.", "At Eu and Mn, a coarser mesh of k-points may change the gradient by up to a quarter, or by 0.04 × 10²¹ V/m² where it is small.", "The gradients are those of the magnetic state, whose order, uneven filling of the orbitals or slight distortion can give a site a gradient or an asymmetry that the structure's symmetry forbids. Where it makes a site's atoms differ, the largest is given. Vzz runs from −1.27 to −1.12 at As and from −1.45 to −1.13 at Mn. An NQR line leaves out the hyperfine field of that order, which would split it.", "The remaining notes are on the crystal's structure and ground state.", "The magnetic order is undecided, since the lowest states are too close to rank with confidence.", "In its magnetic order, a distortion shifts atoms by up to 0.02 Å, which is averaged out in the structure that is given.", "r²SCAN puts europium's filled 4f states too high, which often closes a gap, and then makes its magnetic order unreliable. In that functional the crystal's electrons nearly fill whole bands, so the real one may well be a semiconductor."]}, "run_times": {"this_property": ["r²SCAN single point with electric field gradients, 2 runs (5 atoms, spin-polarised): 67 s (2,025 k-points) and 2.9 min (4,356 k-points) on 16 vCPUs (AMD EPYC).", "r²SCAN single point (5 atoms, 1,176 k-points, spin-polarised): 2.3 min on 4 vCPUs (AMD EPYC).", "Together these used 73 vCPU-minutes."]}}